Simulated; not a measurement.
{"formula": "AgGaSnSe4", "space_group": "I-4", "property": "second-order optical susceptibility", "method": {"name": "r²SCAN perturbation theory to third order, for the electrons at low frequency with the ions held, on the structure from r²SCAN+rVV10", "program": "The DFT code, with our own scripts for the figures over directions", "known_error": "In our tests on CdTe, ZnGeP₂, GaAs and ZnO, whose gaps in r²SCAN are under 1.5 eV, the largest entries were 1.2, 1.2, 1.35 and 3.2 times those measured with infrared light (ZnO's by Zu et al., arXiv:2304.14532), and a smaller entry was far rougher."}, "notes": ["The response has local fields but no excitons, and keeps r²SCAN's own gap, which is about 1.2 eV on its k-mesh, though a mesh can miss the band edges.", "d is half of χ⁽²⁾, in Voigt's notation with x, y and z along a, b and c. Symmetry, and Kleinman's at low frequency, gives the entries that aren't listed, and all change sign in the inverted crystal.", "A powder's d is Kurtz and Perry's root mean square over orientations, which ignores phase matching. The largest d is a size, without its sign.", "Miller's ratio is the powder's d over the cube of the mean linear susceptibility.", "The values leave out spin–orbit coupling.", "The remaining notes are on the crystal's structure and ground state.", "r²SCAN+rVV10 puts Cu's and Ag's filled d levels too high, so such a compound's gap is typically 0.6 to 1.1 eV too narrow, and can close."], "structure": {"cell": {"a": 5.834, "c": 10.883}, "sites": [["Ag", "2a", 0, 0, 0], ["Ga", "2b", 0, 0, 0.5], ["Sn", "2c", 0, 0.5, 0.25], ["Se", "8g", 0.2153, 0.2519, 0.6329]], "relaxed_in": "r²SCAN+rVV10", "starting_structure": "a calculated one from the Materials Project"}, "values": {"powder_d_pm_per_V": 51.2, "largest_d_with_pump_and_harmonic_polarised_alike_pm_per_V": 69.9, "light_polarised_for_that_d": "at θ = 55° from z and φ = −40° from x", "d_pm_per_V": {"d14": 59.5, "d31": -11.5}, "refractive_indices_for_light_polarised": {"across c": 2.74, "along c": 2.788}, "miller_ratio_pm_per_V": 0.178}, "ground_state": {"method": "r²SCAN+rVV10", "program": "dft", "energy_above_hull_meV_per_atom": 10, "magnetic_order": "none"}, "run_times": {"this_property": ["r²SCAN DFPT Raman tensors and χ⁽²⁾ with their ground state (7 atoms, 4×4×4 k-mesh, 9×9×9 k-mesh for the density and further k-points of its own for the field's response): 14 min on 16 vCPUs (Intel Xeon)."]}}